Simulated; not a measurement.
{"material": "P6₃/mmc TaS₂(0001) on Fm-3m Ag(111)", "family": "joints between two conductors", "design": {"substrate": "Ag", "film": "TaS2", "fit": 1}, "method": "One abrupt interface between two stoichiometric slabs in vacuum, at 0 K, with the film strained to the substrate. Indices are on the axes of each space group's standard setting. Each crystal was relaxed beforehand in r²SCAN+rVV10 in VASP. The learned potential PET-MAD ranked its faces and endings, and with D3 chose the arrangement, and but for magnetic metals and some other magnets set the film's thinning and inner displacements and each slab's far face, which DFT holds as they are. r²SCAN+rVV10 in our DFT code (PAW, 480 eV, dipole correction) relaxed up to 6 Å on each side of the interface, and the same atoms of each slab alone, for up to three pairs of endings. The values are those of the pair with the highest work of separation less the cost of its two cuts, which is the potential's less what the bare slabs gain in DFT.", "check_against_measurements": {"summary": "The works were compared with published values for 30 pairs. The 6 pairs of solid elements, whose values rest on estimated surface energies, were 0.27 J/m² off (root mean square), but the 24 of a metal on a carbide, nitride or boride, mostly measured as liquid drops and then raised by 28% (the median by which the solid metals' calculated surface energies exceed their liquids' measured surface tensions), were 1.3 J/m² too high on average, and their differences hardly beat predicting none (1.15 against 1.26 J/m²). The work functions of 41 faces, nearly all of elements, were 0.31 eV off, and 0.11 eV too low on average. Works between other compounds, and the distance, are unchecked. About a fifth of the library was added after this comparison: most of its magnets, ordered alloys and semimetals, every crystal of over 24 atoms, and those with Pr, Nd or a noble gas.", "properties": {"work of separation": {"bar": "missed, with an error in a change of 1.18 J/m², against a bar of 0.45 and 1.44 for predicting no change", "least_change_taken_as_resolved": "1.45 J/m²"}, "contact potential": {"bar": "missed, with an error in a change of 0.41 eV, against a bar of 0.30 and 0.82 for predicting no change", "least_change_taken_as_resolved": "0.45 eV"}}}, "warnings": ["Nothing tests how far the two crystals would react in time, or whether this interface could be grown. Other faces, endings or oxygen contents can give very different values."], "substrate": {"formula": "Ag", "space_group": "Fm-3m", "lattice_lengths_A": [4.083, 4.083, 4.083], "face": "(111)", "cells_in_the_ending": 1, "outer_planes_before_relaxing": "Ag, Ag at 2.4 Å", "bare_work_function_eV": 4.46}, "film": {"formula": "TaS2", "space_group": "P6_3/mmc", "lattice_lengths_A": [3.322, 3.322, 12.152], "face": "(0001)", "cells_in_the_ending": 1, "outer_planes_before_relaxing": "S, Ta at 1.6 Å", "on_the_relaxed_bare_face": "each element's outermost atom lies at a depth of 0.0 Å for S and 1.6 Å for Ta", "note": "The lattice lengths are the unstrained crystal's, and the bare levels the strained film's.", "bare_work_function_eV": 6.13}, "fit": "3 cells of TaS₂(0001) on 4 of Ag(111), with [01-10] along [10-1], in 28.9 Å² and 38 atoms; the film is strained by +0.4% and +0.4% in the plane and −0.4% along its normal", "values": {"work_of_separation_J_per_m2": 1.29, "shortest_distance_across_A": 2.6, "contact_potential_eV": 1.67}, "standard_errors": {}, "definitions": {"work_of_separation_J_per_m2": "The energy to part the interface into two relaxed slabs, with the film still strained.", "shortest_distance_across_A": "The shortest distance between an atom of the substrate and one of the film.", "contact_potential_eV": "The film's work function less the substrate's, on the bare faces that join."}, "search": ["the learned potential PET-MAD, with D3's dispersion, relaxed 32 placings, and has a work of separation of 1.40 J/m² for this one", "TaS₂ ends, before relaxing and in one cell of its face, in S, Ta at 1.6 Å"], "other_endings": [], "bonding": "shortest distance across 2.60 Å (S–Ag, the film's atom first); contacts within 1.17 times their covalent radii and 0.7 Å of both atoms' shortest: S–Ag 10.4 per nm² at 2.60–2.62 Å", "structure": {"cell_A": [[5.774, 0.0, 0.0], [-2.887, 5.0, 0.0], [0.0, 0.0, 34.56]], "symbols": "Ag Ag Ag Ag Ag Ag Ag Ag Ag Ag Ag Ag Ag Ag Ag Ag Ag Ag Ag Ag S Ta S S Ta S S Ta S S Ta S S Ta S S Ta S", "substrate_atoms": 20, "positions_from_the_learned_potential_A": [[0.0, 1.67, 6.81], [2.89, 5.0, 9.17], [1.44, 0.83, 11.52], [-0.0, 1.68, 13.87], [5.74, 0.03, 16.16], [-1.44, 4.17, 6.81], [4.33, 2.5, 9.17], [0.0, 3.33, 11.52], [-1.47, 4.16, 13.87], [4.32, 2.5, 16.23], [2.89, 1.67, 6.81], [0.0, 5.0, 9.17], [4.33, 0.83, 11.52], [2.89, 1.65, 13.87], [-0.03, 4.96, 16.16], [1.44, 4.17, 6.81], [1.44, 2.5, 9.17], [2.89, 3.33, 11.52], [1.44, 4.16, 13.85], [1.47, 2.5, 16.16], [3.32, 4.15, 27.75], [1.39, 0.82, 26.19], [3.32, 4.15, 24.65], [5.24, 0.83, 21.7], [1.39, 0.82, 20.19], [5.26, 0.8, 18.62], [3.32, 0.82, 27.75], [4.28, 2.49, 26.19], [3.32, 0.82, 24.65], [2.36, 2.49, 21.7], [4.28, 2.49, 20.15], [2.33, 2.49, 18.62], [0.43, 2.48, 27.75], [1.39, 4.15, 26.19], [0.43, 2.48, 24.65], [-0.54, 4.15, 21.7], [1.39, 4.15, 20.19], [-0.52, 4.18, 18.62]], "relaxed_positions_A": [[0.0, 1.67, 6.81], [2.89, 5.0, 9.17], [1.44, 0.83, 11.52], [0.01, 1.68, 13.86], [5.75, 0.03, 16.17], [-1.44, 4.17, 6.81], [4.33, 2.5, 9.17], [0.0, 3.33, 11.52], [-1.46, 4.16, 13.86], [4.33, 2.49, 16.23], [2.89, 1.67, 6.81], [0.0, 5.0, 9.17], [4.33, 0.83, 11.52], [2.91, 1.64, 13.87], [-0.02, 4.95, 16.17], [1.44, 4.17, 6.81], [1.44, 2.5, 9.17], [2.89, 3.33, 11.52], [1.45, 4.16, 13.85], [1.49, 2.49, 16.16], [3.32, 4.15, 27.76], [1.39, 0.81, 26.2], [3.32, 4.15, 24.66], [5.24, 0.83, 21.71], [1.4, 0.83, 20.2], [5.26, 0.79, 18.62], [3.32, 0.81, 27.76], [4.28, 2.48, 26.2], [3.32, 0.81, 24.66], [2.37, 2.49, 21.71], [4.28, 2.49, 20.17], [2.33, 2.49, 18.62], [0.43, 2.48, 27.76], [1.39, 4.15, 26.2], [0.43, 2.48, 24.66], [-0.54, 4.14, 21.71], [1.4, 4.16, 20.2], [-0.52, 4.18, 18.62]], "largest_force_eV_per_A": 0.02}, "run_times": ["structure search with the learned potential PET-MAD and D3 (38 atoms): 81 s on 16 vCPUs (AMD EPYC).", "r²SCAN+rVV10 relaxation of a slab in our DFT code, 3 runs (18 to 38 atoms): 22 to 94 s each on 16 vCPUs (AMD EPYC, Intel Xeon).", "r²SCAN+rVV10 single point of a slab in our DFT code, 3 runs (18 to 38 atoms): 8 to 47 s each on 16 vCPUs (AMD EPYC, Intel Xeon)."]}